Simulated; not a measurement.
{"formula": "Sr2Au6ZnSi", "space_group": "R-3m", "property": "plasma frequency and Fermi velocity", "method": {"name": "r²SCAN", "program": "The DFT code and BoltzTraP2 26.3.1", "known_error": "In our tests on 28 metals, its plasma frequencies missed the measured ones by 13% in the median and were mostly too high, most of all in the magnets Fe and FeSn, at 1.7 and 2.6 times the measured."}, "notes": ["BoltzTraP2 interpolated the bands from 687 irreducible k-points. The sums over the Fermi surface are at 300 K, without spin–orbit coupling. The plasma frequency is Drude's, unscreened. All electrons are taken to have one mean free path λ, which isn't calculated. Correlations that make electrons heavier are left out."], "structure": {"cell": {"a": 6.701, "c": 17.511}, "sites": [["Sr", "6c", 0, 0, 0.2833], ["Au", "18h", 0.1429, 0.8571, 0.1097], ["Zn", "3a", 0, 0, 0], ["Si", "3b", 0, 0, 0.5]], "relaxed_in": "r²SCAN", "starting_structure": "a calculated one from the Alexandria database"}, "values": {"plasma_frequency_eV": 4.66, "rms_fermi_velocity_1e5_m_per_s": 7.25, "resistivity_times_mean_free_path_1e-16_ohm_m2": 17.0, "lowest_plasma_frequency_eV": 3.83, "highest_plasma_frequency_eV": 5.02, "resistivity_times_mean_free_path_along_best_axis_1e-16_ohm_m2": 15.2, "resistivity_times_mean_free_path_along_worst_axis_1e-16_ohm_m2": 22.3}, "ground_state": {"method": "r²SCAN", "program": "dft", "energy_above_hull_meV_per_atom": 84, "magnetic_order": "none"}, "notes_on_the_results": {"notes": ["The plasma frequency is 5.02 eV in the ab plane and 3.83 along c, with a root mean square of 4.66. On their own k-mesh, these sums have 0.36 states per eV and atom at the Fermi level.", "The resistivity times λ is 15.2 × 10⁻¹⁶ Ω m² in the ab plane and 22.3 along c, with a harmonic mean of 17.0.", "The remaining notes are on the crystal's structure and ground state.", "The crystal's relaxation began in space group C2/m with 10 atoms in the primitive cell, and ended within 0.03 Å of the higher symmetry of space group R-3m."]}, "run_times": {"this_property": ["r²SCAN single point with band energies, 5 runs (10 atoms, 200 k-points): from 14 s (bands at 95 k-points) to 45 s (bands at 320 k-points) on 16 vCPUs (Intel Xeon), summing to 2.3 min.", "BoltzTraP2, band interpolation and Boltzmann transport, 3 runs (10 atoms, 5 bands): from 5 s (95 irreducible k-points) to 8 s (687 irreducible k-points) on 4 vCPUs (AMD EPYC), summing to 19 s.", "Together these used 39 vCPU-minutes."]}}